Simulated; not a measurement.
{"formula": "PrOs2", "space_group": "P6_3/mmc", "property": "optical response and colour of a metal", "method": {"name": "r²SCAN", "program": "our DFT code", "known_error": "In our tests on 21 metals, its reflectance near 633 nm missed the measured one by 4 percentage points in the median, but by 19 to 28 in copper, TiN and AuAl₂, and in an earlier test by 38 in VN."}, "notes": ["The spectrum is that of independent particles, without local fields or spin–orbit coupling. The free electrons' damping isn't calculated, but taken as 0.1 eV. The transitions between bands are smeared by 0.1 eV, and their lifetimes, which would smooth peaks and dips, are left out.", "A reflectance is a flat surface's at normal incidence, and the colour is that of its mirror reflection in daylight. They and ε are means over polarisations. The film is free-standing and has that mean ε, and the sunlight is AM1.5G. The sphere is far smaller than the wavelength, and a value for a range is a mean over photon energy.", "The 4f electrons of Pr are held in the core, so every transition from or to them is missing.", "The lowest plasmon is taken as the first energy at which ε₁ rises through zero with an ε₂ under 2, or under 5 if that zero is sharp. The strongest peak of energy loss can lie far higher. Over 8 eV ε₁ often grazes zero, so the plasmon can be many eV wide, and another zero could have counted. Its energy hasn't been tested against measurement.", "The remaining notes are on the crystal's structure and ground state.", "Pr is calculated as trivalent, with its 4f electrons held in the core, so their moment and levels are left out. Its PAW file is pslibrary's, regenerated with an added f projector that was set by agreement with VASP.", "The ground state's values with spin–orbit coupling are our DFT code's without it, plus the changes that VASP finds in r²SCAN, since our DFT code can't add it with our PAW files that hold 4f electrons in the core."], "caution": "The crystal's structure or ground state is in some doubt; see the notes after the results.", "structure": {"cell": {"a": 5.345, "c": 9.202}, "sites": [["Pr", "4f", "1/3", "2/3", 0.0647], ["Os", "2a", 0, 0, 0], ["Os", "6h", 0.8308, 0.6616, 0.25]], "relaxed_in": "r²SCAN", "starting_structure": "a calculated one from the Materials Project"}, "values": {"unscreened_plasma_energy_of_free_electrons_eV": 3.89, "least_unscreened_plasma_energy_over_polarisations_eV": 3.76, "polarisation_of_plasmon_and_onset": "none, as they are those of the mean ε", "lowest_plasmon_eV": 14.77, "interband_onset_eV": null, "reflectance_percent": {"450 nm": 58, "550 nm": 61, "633 nm": 65, "650 nm": 64}, "permittivity_at_633_nm": {"ε1": -4.6, "ε2": 35}, "interband_ε2": {"0.5 eV": 65, "0.75 eV": 69, "1 eV": 53, "1.25 eV": 43, "1.5 eV": 40, "2 eV": 34, "3 eV": 21, "5 eV": 9.9}, "plasmonic_quality_−ε1/ε2_at_633_nm": 0.13, "colour_CIELAB": {"L*": 83, "a*": 1, "b*": 3, "C*": 3}, "sunlight_absorbed_by_an_opaque_piece_percent": 36, "daylight_through_a_10_nm_film_percent": 15, "width_of_hyperbolic_range_eV": 0.0, "absorption_of_a_small_sphere_in_water_um2_per_um3": {"400 to 700 nm": 11, "700 to 1350 nm": 3.3}, "mean_interband_ε2_from_800_to_2500_nm": 54}, "ground_state": {"method": "r²SCAN", "program": "our DFT code", "energy_above_hull_meV_per_atom": 9, "magnetic_order_without_4f_moments": "none"}, "notes_on_the_results": {"notes": ["The free electrons' plasma energy is 3.89 eV (4.0 across c and 3.8 along c). The mean ε₁ first rises through zero at 0.57 eV, but with an ε₂ of 72 that is too damped to count as a plasmon. The lowest zero that is sharp, or has little loss, is the plasmon at 14.77 eV.", "The mean ε₂ of the transitions between bands is already over 1 at 0.3 eV, the lowest energy that is looked at, so no onset is given. A clear window, in which it stays under 1 just above the plasmon, is looked for only where the plasmon lies under 5 eV.", "The absorption of a small sphere of it in water has no strong, clear peak between 0.5 and 5 eV, but rises to 53 μm² per μm³ by 5 eV. The sphere's plasmon needs ε₁ near −3.5 and a small ε₂.", "From 0.75 eV to 1.16 eV, ε₁ is negative for one polarisation and positive for another, and that is the widest of several such stretches. But to count as hyperbolic it has to be larger in size than ε₂ in both, and no such range is 0.05 eV wide. Within that stretch it comes nearest at 0.92 eV, where ε is −6.0 + 61i across c and 11 + 58i along c.", "The remaining notes are on the crystal's structure and ground state.", "Learned potentials relaxed some other structures of this formula and put them higher, and DFT didn't calculate them, so one may still be lower."]}, "run_times": {"this_property": ["Our DFT code, r²SCAN single point with independent-particle optics (12 atoms, 320 k-points, 127 empty bands): 32 min on 4 vCPUs (AMD EPYC)."]}}